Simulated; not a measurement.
{"material": "In(101) on Al₂O₃(100) (β-gallia structure)", "family": "metal films on oxides and halides", "design": {"metal": "In(101)", "substrate": "theta-Al2O3(100)"}, "interface": "In(101) on Al₂O₃(100) (β-gallia structure)", "metal_structure": "body-centred tetragonal", "model": "A clean film on a clean face, at 0 K. It is strained to a common cell with at least six of its atoms to a layer, and never to a smaller one or a multiple of that, even where the two lattices match, so it usually meets the face at many different sites. The work of adhesion is the work to part them, or twice the metal's surface energy if that is less. The contact angle follows from it by the Young–Dupré equation.", "method": "r²SCAN+rVV10 with PAW, in the DFT code. The learned potential PET-MAD searched for the face's reconstruction and the film's placing, and DFT relaxed the lowest that it found, with the ceramic's lower half held and the film's outer layers rigid. There is no dipole correction. Each material's crystal, the ceramic's surface energy and the metal's were calculated once beforehand, and aren't among this design's timed runs. The crystals are from the DFT code, and a surface energy whose method isn't given above is from the DFT code.", "check_against_measurements": {"summary": "The work of adhesion was compared with published wetting, mostly read at second hand (Harding 1970, Ogino 1973, Li 1992, Gladkikh 2015, and others). Nearly all is of liquid drops, whose works were divided by 0.78, the median ratio of the liquids' measured tensions to the calculated surface energies. On 46 pairs, changes were 0.73 J/m² off, against 0.84 for predicting none, but changes of substrate alone were no better than predicting none, and Fe, Co and Ni on silica came out about 1 J/m² too low. So the least change is supported only for a change of metal. A single contact angle, fitted to all pairs, does better, at 0.60. Pairs that reacted in the laboratory were left out, though some are allowed here, such as Ti on MgO. The angle was not scored, and the height and the barrier are unchecked. Three pairs that were found later, on Y₂O₃ and BaTiO₃, were missed by 0.4 to 0.6 J/m², and leave those figures nearly as they are. Only 16 of the listed crystals were compared, so the rest are unchecked, as are films of Sb, Bi and compounds.", "properties": {"work of adhesion": {"bar": "missed, with an error in a change of 0.73 J/m² where at most 0.45 was allowed, and 73% of signs right where 80% were needed", "least_change_taken_as_resolved": "0.8 J/m²"}}, "failed": {"a work of adhesion's change between two substrates": "an error in a change of 0.68 J/m², against a bar of 0.45 and 0.60 for predicting no change"}}, "work_of_adhesion_J_per_m2": 0.38, "work_to_part_J_per_m2": 0.38, "work_to_part_before_sides_relax_J_per_m2": 0.38, "work_to_part_by_PET_MAD_J_per_m2": 0.1, "given_back_as_sides_relax_J_per_m2": {"film": 0.0, "ceramic": 0.0}, "contact_angle_degrees": 106, "metal_surface_energy_J_per_m2": 0.52, "ceramic_surface_energy_mean_of_both_faces_J_per_m2": 1.01, "first_layer_above_highest_ceramic_atom_angstrom": 3.19, "first_layer_to_nearest_ceramic_atom": {"In–O": {"least_angstrom": 3.23, "mean_angstrom": 3.36, "film_atoms": 7, "film_atoms_near_the_least": 6, "near_means_within_angstrom": 0.35}, "In–Al": {"least_angstrom": 3.64, "mean_angstrom": 3.84, "film_atoms": 7, "film_atoms_near_the_least": 4, "near_means_within_angstrom": 0.35}}, "in_the_top_angstrom_of_a_cell_of_the_bare_face": "2 O and 2 Al", "area_angstrom2": 65.2, "film_principal_strains": [-0.0068, -0.0128], "angle_as_laid_between_film_shortest_in_plane_bond_and_face_shortest_repeat_degrees": 90.0, "k_mesh": [5, 2, 1], "electron_barrier_with_HSE06_edges_eV": 2.34, "ceramic_HSE06_gap_on_its_mesh_eV": 6.63, "barrier_range_over_the_middle_atoms_eV": 0.23, "barrier_definition": "The bulk's HSE06 conduction edge, lined up on the electrostatic potential at the slab's middle atoms, less the slab's r²SCAN+rVV10 Fermi level. The range is the span of those atoms' line-ups. That span is between single sites of a thin, relaxed slab, and isn't the mean's error. In 173 test designs the innermost atoms alone moved the mean by at most about 0.25 eV.", "crystals": ["Al₂O₃ is indexed in C2/m, with a = 11.780 Å, b = 2.905 Å, c = 5.611 Å, β = 104.1°, as DFT relaxed it. It started from the Crystallography Open Database's entry 1200005, which PET-MAD relaxed first."], "structure_relaxed_by_PET_MAD": {"cell_angstrom": [[-5.81, 0.0, 0.0], [-2.905, -11.223, 0.0], [0.0, 0.0, 32.226]], "elements": ["O", "O", "O", "O", "O", "O", "O", "O", "Al", "Al", "Al", "Al", "Al", "Al", "Al", "Al", "O", "O", "O", "O", "O", "O", "O", "O", "Al", "Al", "Al", "Al", "Al", "Al", "Al", "Al", "O", "O", "O", "O", "O", "O", "O", "O", "O", "O", "O", "O", "O", "O", "O", "O", "Al", "Al", "Al", "Al", "Al", "Al", "Al", "Al", "O", "O", "O", "O", "O", "O", "O", "O", "Al", "Al", "Al", "Al", "Al", "Al", "Al", "Al", "O", "O", "O", "O", "O", "O", "O", "O", "In", "In", "In", "In", "In", "In", "In", "In", "In", "In", "In", "In", "In", "In", "In", "In", "In", "In", "In", "In", "In", "In", "In", "In", "In", "In", "In", "In"], "positions_angstrom": [[-5.81, -2.925, 5.5], [-2.905, -2.925, 5.5], [-5.81, -8.537, 5.5], [-2.905, -8.537, 5.5], [-5.81, -5.373, 5.529], [-2.905, -5.373, 5.529], [-5.81, -10.984, 5.529], [-2.905, -10.984, 5.529], [-4.357, -4.144, 5.748], [-1.452, -4.144, 5.748], [-4.357, -9.756, 5.748], [-7.262, -9.756, 5.748], [-5.81, -1.35, 6.349], [-2.905, -1.35, 6.349], [-5.81, -6.962, 6.349], [-2.905, -6.962, 6.349], [-4.357, -1.371, 7.364], [-1.453, -1.371, 7.364], [-4.357, -6.982, 7.364], [-7.262, -6.982, 7.364], [-4.357, -4.115, 7.562], [-1.453, -4.115, 7.562], [-4.357, -9.726, 7.562], [-7.262, -9.726, 7.562], [-5.81, -4.153, 8.522], [-2.905, -4.153, 8.522], [-5.81, -9.764, 8.522], [-2.905, -9.764, 8.522], [-4.357, -1.273, 9.262], [-1.452, -1.273, 9.262], [-4.357, -6.885, 9.262], [-7.262, -6.885, 9.262], [-5.81, -0.096, 9.298], [-2.905, -0.096, 9.298], [-5.81, -5.707, 9.298], [-2.905, -5.707, 9.298], [-5.81, -2.629, 9.436], [-2.905, -2.629, 9.436], [-5.81, -8.24, 9.436], [-2.905, -8.24, 9.436], [-4.356, -1.446, 11.204], [-1.452, -1.446, 11.2], [-4.356, -7.056, 11.202], [-7.261, -7.058, 11.2], [-4.356, -3.952, 11.325], [-1.451, -3.953, 11.319], [-4.356, -9.565, 11.319], [-7.26, -9.566, 11.322], [-5.809, -2.783, 11.37], [-2.903, -2.783, 11.37], [-5.808, -8.395, 11.368], [-2.904, -8.395, 11.368], [-4.353, -5.517, 12.084], [-1.448, -5.516, 12.079], [-4.353, -11.128, 12.079], [-7.258, -11.128, 12.084], [-5.808, -5.553, 13.063], [-2.899, -5.554, 13.063], [-5.804, -11.165, 13.064], [-2.904, -11.165, 13.064], [-5.811, -2.69, 13.287], [-2.9, -2.69, 13.287], [-5.808, -8.303, 13.282], [-2.904, -8.303, 13.282], [-4.355, -2.713, 14.282], [-1.451, -2.713, 14.288], [-4.356, -8.323, 14.279], [-7.26, -8.324, 14.278], [-5.803, -5.53, 14.875], [-2.903, -5.529, 14.874], [-5.809, -11.139, 14.876], [-2.898, -11.138, 14.876], [-4.355, -4.299, 15.117], [-1.45, -4.301, 15.129], [-4.355, -9.905, 15.127], [-7.26, -9.91, 15.115], [-4.354, -1.138, 15.144], [-1.449, -1.138, 15.16], [-4.354, -6.75, 15.142], [-7.259, -6.756, 15.152], [-10.107, -9.185, 18.412], [-7.2, -7.554, 18.412], [-10.079, -5.973, 18.61], [-10.097, -12.392, 18.448], [-7.177, -10.768, 18.613], [-7.185, -4.352, 18.498], [-13.002, -13.978, 18.565], [-8.783, -7.568, 21.294], [-5.9, -5.968, 21.314], [-8.77, -4.351, 21.322], [-8.808, -10.755, 21.309], [-11.688, -9.155, 21.293], [-8.785, -13.968, 21.328], [-11.671, -12.367, 21.315], [-10.293, -7.562, 24.026], [-7.388, -5.959, 24.026], [-10.293, -4.355, 24.026], [-10.293, -10.768, 24.026], [-7.388, -9.165, 24.026], [-10.293, -13.975, 24.026], [-7.388, -12.372, 24.026], [-9.137, -9.165, 26.726], [-6.232, -7.562, 26.726], [-9.137, -5.959, 26.726], [-9.137, -12.372, 26.726], [-12.042, -10.768, 26.726], [-6.232, -4.355, 26.726], [-12.042, -13.975, 26.726]]}, "structure_relaxed_by_DFT": {"cell_angstrom": [[-5.81, 0.0, 0.0], [-2.905, -11.223, 0.0], [0.0, 0.0, 32.226]], "elements": ["O", "O", "O", "O", "O", "O", "O", "O", "Al", "Al", "Al", "Al", "Al", "Al", "Al", "Al", "O", "O", "O", "O", "O", "O", "O", "O", "Al", "Al", "Al", "Al", "Al", "Al", "Al", "Al", "O", "O", "O", "O", "O", "O", "O", "O", "O", "O", "O", "O", "O", "O", "O", "O", "Al", "Al", "Al", "Al", "Al", "Al", "Al", "Al", "O", "O", "O", "O", "O", "O", "O", "O", "Al", "Al", "Al", "Al", "Al", "Al", "Al", "Al", "O", "O", "O", "O", "O", "O", "O", "O", "In", "In", "In", "In", "In", "In", "In", "In", "In", "In", "In", "In", "In", "In", "In", "In", "In", "In", "In", "In", "In", "In", "In", "In", "In", "In", "In", "In"], "positions_angstrom": [[-5.81, -2.925, 5.5], [-2.905, -2.925, 5.5], [-5.81, -8.537, 5.5], [-2.905, -8.537, 5.5], [-5.81, -5.373, 5.529], [-2.905, -5.373, 5.529], [-5.81, -10.984, 5.529], [-2.905, -10.984, 5.529], [-4.357, -4.144, 5.748], [-1.452, -4.144, 5.748], [-4.357, -9.756, 5.748], [-7.262, -9.756, 5.748], [-5.81, -1.35, 6.349], [-2.905, -1.35, 6.349], [-5.81, -6.962, 6.349], [-2.905, -6.962, 6.349], [-4.357, -1.371, 7.364], [-1.453, -1.371, 7.364], [-4.357, -6.982, 7.364], [-7.262, -6.982, 7.364], [-4.357, -4.115, 7.562], [-1.453, -4.115, 7.562], [-4.357, -9.726, 7.562], [-7.262, -9.726, 7.562], [-5.81, -4.153, 8.522], [-2.905, -4.153, 8.522], [-5.81, -9.764, 8.522], [-2.905, -9.764, 8.522], [-4.357, -1.273, 9.262], [-1.452, -1.273, 9.262], [-4.357, -6.885, 9.262], [-7.262, -6.885, 9.262], [-5.81, -0.096, 9.298], [-2.905, -0.096, 9.298], [-5.81, -5.707, 9.298], [-2.905, -5.707, 9.298], [-5.81, -2.629, 9.436], [-2.905, -2.629, 9.436], [-5.81, -8.24, 9.436], [-2.905, -8.24, 9.436], [-4.356, -1.446, 11.192], [-1.452, -1.446, 11.191], [-4.356, -7.057, 11.192], [-7.262, -7.058, 11.191], [-4.356, -3.959, 11.308], [-1.452, -3.96, 11.305], [-4.356, -9.571, 11.306], [-7.261, -9.571, 11.307], [-5.809, -2.789, 11.38], [-2.904, -2.789, 11.38], [-5.809, -8.4, 11.38], [-2.904, -8.4, 11.38], [-4.355, -5.518, 12.09], [-1.452, -5.518, 12.087], [-4.357, -11.129, 12.087], [-7.26, -11.129, 12.09], [-5.81, -5.554, 13.056], [-2.902, -5.554, 13.059], [-5.807, -11.165, 13.059], [-2.905, -11.165, 13.056], [-5.81, -2.695, 13.262], [-2.901, -2.695, 13.262], [-5.808, -8.306, 13.261], [-2.904, -8.306, 13.261], [-4.356, -2.714, 14.267], [-1.451, -2.713, 14.272], [-4.356, -8.324, 14.268], [-7.261, -8.325, 14.268], [-5.805, -5.529, 14.878], [-2.904, -5.529, 14.884], [-5.809, -11.14, 14.884], [-2.9, -11.139, 14.878], [-4.356, -4.299, 15.082], [-1.45, -4.299, 15.092], [-4.354, -9.909, 15.089], [-7.262, -9.911, 15.082], [-4.356, -1.14, 15.108], [-1.45, -1.139, 15.118], [-4.357, -6.75, 15.109], [-7.258, -6.753, 15.116], [-9.633, -9.149, 18.263], [-6.729, -7.515, 18.261], [-9.632, -5.948, 18.389], [-9.638, -12.362, 18.308], [-6.726, -10.715, 18.382], [-6.738, -4.304, 18.292], [-12.533, -13.943, 18.29], [-8.658, -7.576, 21.068], [-5.776, -5.967, 21.059], [-8.665, -4.35, 21.066], [-8.678, -10.77, 21.06], [-11.562, -9.16, 21.067], [-8.66, -13.982, 21.068], [-11.576, -12.383, 21.068], [-10.602, -7.578, 23.718], [-7.698, -5.975, 23.718], [-10.602, -4.372, 23.718], [-10.602, -10.785, 23.718], [-7.698, -9.182, 23.718], [-10.602, -13.991, 23.718], [-7.698, -12.388, 23.718], [-9.446, -9.182, 26.417], [-6.541, -7.578, 26.417], [-9.446, -5.975, 26.417], [-9.446, -12.388, 26.417], [-12.351, -10.785, 26.417], [-6.541, -4.372, 26.417], [-12.351, -13.991, 26.417]]}, "run_times": ["search of a film's placings with PET-MAD (108 atoms): 48 s on 16 vCPUs (AMD EPYC).", "r²SCAN+rVV10 relaxation of a slab, 5 runs (28 to 108 atoms): 23 to 222 s each on 16 vCPUs (AMD EPYC, Intel Xeon).", "r²SCAN+rVV10 relaxation of a joined cell (108 atoms): 153 s on 16 vCPUs (AMD EPYC).", "r²SCAN+rVV10 relaxation of a bare slab, 2 runs (80 atoms): 43 to 124 s each on 16 vCPUs (AMD EPYC, Intel Xeon).", "r²SCAN+rVV10 relaxation of a bare film in the DFT code, 2 runs (28 atoms): 39 to 55 s each on 16 vCPUs (AMD EPYC, Intel Xeon).", "r²SCAN+rVV10 single point of a crystal (10 atoms): 7 s on 16 vCPUs (AMD EPYC).", "HSE06 single point of a crystal (10 atoms): 13 s on 16 vCPUs (AMD EPYC).", "r²SCAN+rVV10 single point of a joined cell (108 atoms): 73 s on 16 vCPUs (Intel Xeon)."]}